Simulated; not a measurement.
{"formula": "Ca5Cr3O13", "space_group": "P1", "property": "band gap", "method": {"name": "HSE06, without phonons or spin–orbit coupling", "program": "dft", "known_error": "In our tests on 44 magnetic insulators of 3d metals, HSE06 missed the measured gap, mostly an edge of absorption, by 0.7 eV on average, and was usually too wide."}, "notes": ["HSE06 can hold up moments and open a false gap in a compound that is really a metal, as many with one d electron or a mixed valence are.", "Coordinates of k are in the reciprocal axes of the conventional cell.", "The remaining notes are on the crystal's structure and ground state.", "r²SCAN+U can choose the wrong magnetic order, or give one to a crystal that really has none.", "With a U, an order of the d orbitals can distort a crystal far more than it really does."], "caution": "The crystal's structure or ground state is in some doubt; see the notes after the results.", "structure": {"cell": {"a": 6.941, "b": 9.585, "c": 9.742, "alpha": 118.99, "beta": 90.02, "gamma": 90.1}, "sites": [["Ca", "1a", 0, 0, 0], ["Ca", "1a", 0, 0.784, 0.5622], ["Ca", "1a", 0.0012, 0.2202, 0.7601], ["Ca", "1a", 0.2488, 0.6767, 0.097], ["Ca", "1a", 0.2506, 0.329, 0.4478], ["Ca", "1a", 0.4973, 0.0067, 0.5424], ["Ca", "1a", 0.5001, 0.2229, 0.9802], ["Ca", "1a", 0.5026, 0.7869, 0.7836], ["Ca", "1a", 0.7488, 0.3331, 0.4545], ["Ca", "1a", 0.7517, 0.6741, 0.0956], ["Cr", "1a", 0.0003, 0.3774, 0.1797], ["Cr", "1a", 0.0036, 0.5959, 0.7393], ["Cr", "1a", 0.5, 0.4134, 0.8081], ["Cr", "1a", 0.4998, 0.6278, 0.3659], ["Cr", "1a", 0.5009, 0.9757, 0.1521], ["Cr", "1a", 0.9949, 0.03, 0.392], ["O", "1a", 0.0009, 0.8311, 0.2741], ["O", "1a", 0.0018, 0.5037, 0.1116], ["O", "1a", 0.0054, 0.393, 0.6383], ["O", "1a", 0.1901, 0.0873, 0.5118], ["O", "1a", 0.1921, 0.264, 0.1197], ["O", "1a", 0.1986, 0.6524, 0.6746], ["O", "1a", 0.3031, 0.3556, 0.8706], ["O", "1a", 0.3089, 0.7414, 0.4273], ["O", "1a", 0.3087, 0.9151, 0.0309], ["O", "1a", 0.4962, 0.3242, 0.6099], ["O", "1a", 0.4995, 0.0034, 0.7638], ["O", "1a", 0.4993, 0.5003, 0.4328], ["O", "1a", 0.4995, 0.6159, 0.9092], ["O", "1a", 0.5014, 0.8647, 0.2465], ["O", "1a", 0.5019, 0.5335, 0.1713], ["O", "1a", 0.5028, 0.1712, 0.2819], ["O", "1a", 0.6888, 0.7439, 0.4314], ["O", "1a", 0.692, 0.9157, 0.0297], ["O", "1a", 0.6987, 0.3593, 0.8715], ["O", "1a", 0.8037, 0.0963, 0.514], ["O", "1a", 0.804, 0.6503, 0.6764], ["O", "1a", 0.8108, 0.262, 0.1138], ["O", "1a", 0.9967, 0.1413, 0.2987], ["O", "1a", 0.997, 0.473, 0.3741], ["O", "1a", 0.999, 0.0035, 0.7796], ["O", "1a", 0.9988, 0.6843, 0.9377]], "relaxed_in": "r²SCAN+U (U = 1 eV on Cr)", "starting_structure": "a calculated one from the Materials Project"}, "values": {"band_gap_eV": 1.26, "gap_type": "direct", "valence_top_at": "zone-boundary point k = (0, 0.5, −0.5)", "conduction_bottom_at": "zone-boundary point k = (0, 0.5, −0.5)", "least_direct_gap_eV": 1.26, "sizes_of_the_largest_moments_within_atomic_spheres_μB": {"Cr": 0.77}}, "ground_state": {"method": "r²SCAN+U", "program": "dft", "energy_above_hull_meV_per_atom": 37, "band_gap_eV": 0.33, "magnetic_order": "ferromagnetic", "kind_of_order_is_decided_in_this_method": false}, "notes_on_the_results": {"notes": ["Both edges belong to the majority spin.", "The valence bands are as high at the zone-boundary point k = (0, 0.5, 0), to within 0.01 eV.", "The remaining notes are on the crystal's structure and ground state.", "The crystal's structure is within 0.1 Å of space group Pm.", "The crystal's relaxation began in space group P2_1/m with 42 atoms in the primitive cell, and didn't keep that symmetry.", "The magnetic order is undecided, since the lowest states are too close to rank with confidence."]}, "run_times": {"this_property": ["HSE06 single point with band energies (42 atoms, 18 k-points, bands at 8 k-points, spin-polarised): 2.4 min on 32 vCPUs (AMD EPYC)."]}}